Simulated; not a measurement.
{"formula": "CdAlBiTe", "space_group": "R3m", "property": "a calculation that gave no result", "of": {"calculation": "an absorption spectrum with spin–orbit coupling", "settings": {"gap": "HSE06", "wavelength": 589, "thickness": 500}}, "method": {"name": "an absorption spectrum with spin–orbit coupling, for the crystal as relaxed in r²SCAN+rVV10", "program": "dft"}, "notes": ["The remaining notes are on the crystal's structure and ground state.", "The ground state's two gaps alone don't show whether spin–orbit coupling has inverted the bands.", "Without spin–orbit coupling, the gap in r²SCAN+rVV10 of a compound of Pb, Bi or Po can be far wider than the real one, as it is in PbTe and Bi₂Te₃.", "With spin–orbit coupling a gap in r²SCAN+rVV10 is usually too narrow, unless the bands are inverted, so it needn't be nearer the real one than the gap without."], "structure": {"cell": {"a": 4.522, "c": 22.387}, "sites": [["Cd", "3a", 0, 0, 0], ["Al", "3a", 0, 0, 0.4989], ["Bi", "3a", 0, 0, 0.1271], ["Te", "3a", 0, 0, 0.6175]], "relaxed_in": "r²SCAN+rVV10", "starting_structure": "a calculated one, made by putting other elements into a structure from the Materials Project or the Crystallography Open Database and relaxing it with the learned potential PET-OMat"}, "ground_state": {"method": "r²SCAN+rVV10", "program": "dft", "energy_above_hull_meV_per_atom": 13, "magnetic_order": "none"}, "notes_on_the_results": {"notes": ["With spin–orbit coupling r²SCAN's bands have no gap, against 0.46 eV without it, and a metal's spectrum with the coupling hasn't been set up here."]}, "run_times": {"this_calculation": ["r²SCAN single point, 2 runs (4 atoms): 3 s (64 k-points) and 5 s (256 k-points) on 4 vCPUs (AMD EPYC).", "r²SCAN single point with band energies, 2 runs (4 atoms, 196 k-points): 4 s (bands at 3 k-points) and 11 s (bands at 98 k-points) on 4 vCPUs (AMD EPYC).", "r²SCAN+SOC single point with band energies (4 atoms, 108 k-points, with a search for the band edges): 41 s on 16 vCPUs (AMD EPYC).", "Together these used 12 vCPU-minutes."]}}